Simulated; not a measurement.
{"step": "CCHC(C)CHCCHC* → CHCCHC(C)CHC* + C*", "face": "Ru(10-11)", "about": "Part of a network of reactions for the thermal atomic layer deposition of Ru on itself. The slab was cut from the crystal at rev-vdW-DF2's lattice (a = 2.711, c = 4.276 Å), and is 6.5 Å thick, with its lowest 50% of atoms held. In rev-vdW-DF2 its surface energy is 10% above that of the lowest face that was tried, (0001). In rev-vdW-DF2's tests of this slab with Cl, CO and an adatom, a finer k-mesh than the energies' moved an energy of adsorption by up to 0.02 eV (1.0%), a wider cell (where the site was the same) by 0.008 eV (0.4%), and more held layers by 0.09 eV (4.8%), where the percentages are of those energies' mean size.", "method": "Plane-wave PAW DFT in our DFT code. rev-vdW-DF2 made the structures and vibrations, from starts that learned potentials proposed, and r²SCAN+rVV10, optB88-vdW and RPBE are single points on those structures. optB88-vdW is close kin to rev-vdW-DF2, so their agreement shows little, and RPBE has no dispersion, so it binds large fragments too weakly. A star marks what is adsorbed. Each fragment is alone in its cell on a clean face, where a film that grows is crowded and rough. Energies are electronic, with no zero-point energy unless they say so. The slab is Ru56, with its lowest 28 atoms held, in a cell of 0.93 nm² by 22.5 Å, with a dipole correction. Its k-mesh is 2×2 shifted for structures and 3×3 for energies, which are extrapolated from a Gaussian smearing of 0.2 eV. Each energy had a search for lower electronic states. rev-vdW-DF2's also tested for a magnet, and the other methods have spin only where it found one. Wavenumbers are with the slab held still, so by the reduced mass the stretch of a bond to one of its atoms is too low, by up to about half where that atom is much the lighter. Reactants and products are each at their lowest found, and apart, from runs that aren't among those timed here. Atoms count as bonded within 1.22 times the sum of their covalent radii plus 0.1 Å, and hollows of different stacking aren't told apart.", "search": "The learned potential PET-MAD began 18 scans and 40 guesses with the bonds half made, and refined the lowest, which it also tried at 24 other places. Another learned potential climbed from 32 copies of the lowest tops. DFT tried 3 of the lowest paths, and a lower one may exist. Moves between sites and conformers are taken to be faster than the step. One calculator jumped between all these structures, which is the likely cause of any warning on its trajectory's energy.", "known_errors": ["Against 15 barriers of small molecules on Ru, Rh, Ir and NiAl, derived from measurements (three are those of functionals that match molecular beams, one of them RPBE), the mean absolute error was 0.41 eV (46% of the mean size) in rev-vdW-DF2, 0.50 (55%) in r²SCAN+rVV10, 0.35 (39%) in optB88-vdW and 0.16 (18%) in RPBE. On average rev-vdW-DF2 put the 7 from the gas 0.56 eV (77%) too low, the 5 splittings on the surface 0.29 eV (31%) too low and the 3 recombinations 0.28 eV (22%) too high. In rev-vdW-DF2, 29 differences between them of over 0.2 eV (0.87 on average) were 58% off, and 86% had the right sign. So rev-vdW-DF2 missed our pass mark (0.2 eV and 25%, with differences under 50% off and 85% right in sign). RPBE met it. Trends between faces are barely tested. No measured case had a halogen, a precursor or a large ligand, or was on Mo or a silicide.", "A random 162 steps were searched again on PET-MAD alone, about three times as hard and from another seed. In rev-vdW-DF2 its top was over 0.1 eV lower (about 14% of a typical barrier) in 24, and that much higher in 11. Only 10 of the lower ones were converged saddles that lead to the products, and those were at most 0.5 eV lower.", "As a test of the program alone, VASP made r²SCAN+rVV10 single points on the same structures for 1099 steps of smaller fragments without spin. Its barriers differed from our DFT code's by a mean 0.004 eV (0.6% of their mean size), and by at most 0.03."], "outcome": "The top is a saddle that was converged on DFT's forces, with a negative curvature along its mode. DFT relaxations from its two sides gave the structures before and after it. Those could stop at 0.05 eV/Å, so either may be a shelf and no true minimum.", "top_above_the_reactants_eV": {"rev-vdW-DF2": 1.17, "r²SCAN+rVV10": 1.16, "optB88-vdW": 1.22, "RPBE": 1.26, "range": "0.10 eV, 8% of their mean size (0.06 eV without RPBE)"}, "reaction_energy_eV": {"rev-vdW-DF2": -0.2, "r²SCAN+rVV10": -0.34, "optB88-vdW": -0.06, "RPBE": -0.08, "range": "0.28 eV, 165% of their mean size (0.28 eV without RPBE)", "signs": "agree"}, "rates": {"about": "By transition-state theory, at kT/h over the highest in free energy of the top and the two sides, with no tunnelling, diffusion or count of equivalent paths. Where two fragments meet, a constant is per site, and is to be multiplied by both coverages. The adsorbate's atoms vibrate harmonically on a rigid slab, with imaginary modes and those under 50 cm⁻¹ raised to that, which understates the entropy of what is loosely bound.", "°C": [200, 300, 400], "forward": {"rev-vdW-DF2_zero_point_change_to_the_top_eV": -0.05, "rev-vdW-DF2_prefactor_over_the_top_at_300_°C_per_s": "1.2e+13", "log10_rate_constant_per_s": {"rev-vdW-DF2": [1.0, 3.2, 4.7], "r²SCAN+rVV10": [1.2, 3.3, 4.8], "optB88-vdW": [0.5, 2.8, 4.4], "RPBE": [0.1, 2.4, 4.1], "range": [1.1, 0.9, 0.7], "range_without_RPBE": [0.7, 0.5, 0.4]}}, "backward": {"rev-vdW-DF2_zero_point_change_to_the_top_eV": 0.04, "rev-vdW-DF2_prefactor_over_the_top_at_300_°C_per_s": "4.5e+12", "log10_rate_constant_per_s": {"rev-vdW-DF2": [-2.4, 0.2, 2.1], "r²SCAN+rVV10": [-3.7, -0.8, 1.2], "optB88-vdW": [-1.4, 1.1, 2.8], "RPBE": [-2.0, 0.5, 2.3], "range": [2.3, 1.9, 1.6], "range_without_RPBE": [2.3, 1.9, 1.6]}}}, "in_rev-vdW-DF2": {"apart": {"CCHC(C)CHCCHC*": "C to 3 Ru (×2); C to 1 Ru (×4); C to 4 Ru (×2)", "C*": "C to 5 Ru", "CHCCHC(C)CHC*": "C to 4 Ru (×2); C to 1 Ru (×3); C to 3 Ru (×2)"}, "along_the_path": {"before": {"eV_against_the_top_on_the_structures_mesh": -0.7, "parting_C1–C2_Å": 1.44, "bonded": "C to 4 Ru (×2); C to 1 Ru (×4); C to 2 Ru; C to 3 Ru"}, "top": {"eV_against_the_top_on_the_structures_mesh": 0.0, "parting_C1–C2_Å": 1.91, "bonded": "C to 5 Ru; C to 2 Ru (×2); C to 1 Ru (×3); C to 4 Ru; C to 3 Ru"}, "after": {"eV_against_the_top_on_the_structures_mesh": -0.12, "parting_C1–C2_Å": 2.26, "bonded": "C to 5 Ru; C to 2 Ru (×2); C to 1 Ru (×3); C to 4 Ru; C to 3 Ru"}}, "at_the_top": {"bonds_to_the_slab_Å": {"C1–Ru(s)": [1.96, 1.99, 2.05, 2.08, 2.51], "C2–Ru(s)": [2.08, 2.22], "C4–Ru(s)": [2.14, 2.26], "C5–Ru(s)": [2.29], "C7–Ru(s)": [2.28], "C8–Ru(s)": [2.08, 2.14, 2.16, 2.24], "C9–Ru(s)": [2.42], "C11–Ru(s)": [1.95, 2.01, 2.17]}, "own_bonds_Å": {"C1–C2": 1.91, "C2–C4": 1.42, "C4–C5": 1.43, "C5–C7": 1.41, "C7–C8": 1.47, "C7–C9": 1.47, "C9–C11": 1.4}, "bader_charge_e": -2.12, "bader_charges_e": {"C1": -0.64, "C2": -0.27, "C4": -0.22, "C5": -0.07, "C7": -0.03, "C8": -0.54, "C9": -0.07, "C11": -0.47}, "work_function_eV": {"clean": 5.2, "with_it": 4.5}, "d_band_centre_of_the_bonded_atoms_when_clean_eV": -1.42, "largest_move_of_a_slab_atom_Å": 0.2, "wavenumbers_cm-1": "274i 201 251 266 280 324 357 388 408 428 441 461 517 554 600 610 620 697 731 756 842 933 1034 1082 1125 1171 1237 1285 1384 1416 3041 3047 3054", "structure_Å": "C1 0.00 0.00 0.51; C2 -0.06 -1.58 1.58; H3 0.07 -1.09 2.55; C4 0.04 -2.98 1.42; C5 1.03 -3.73 2.14; H6 1.79 -3.22 2.75; C7 1.08 -5.12 1.89; C8 0.08 -5.59 0.93; C9 2.31 -5.88 2.14; H10 2.93 -5.68 3.02; C11 2.48 -6.95 1.26; Ru(s) -0.27 -0.07 -1.99; Ru(s) 1.26 -1.37 -0.20; Ru(s) 1.32 1.37 -0.25; Ru(s) -1.49 -1.39 0.09; Ru(s) 3.51 -8.14 0.12; Ru(s) 1.32 -4.05 -0.11; Ru(s) -1.29 -4.10 0.18; Ru(s) 1.25 -6.86 -0.33; Ru(s) -1.35 -6.83 0.06; Ru(s) 3.53 -5.44 0.10"}}, "run_times": ["a search for a fragment's poses with the learned potential PET-MAD (67 atoms): 810 s on 16 vCPUs (Intel Xeon).", "a search for a step's saddles with the learned potential PET-MAD (67 atoms): 816 s on 16 vCPUs (AMD EPYC).", "rev-vdW-DF2 search for a saddle and its ends in our DFT code, with the learned potential PET-MAD choosing the steps, 2 runs (67 atoms): 359 to 480 s each on 16 vCPUs (AMD EPYC, Intel Xeon).", "rev-vdW-DF2 relaxation of a slab in our DFT code (56 atoms): 27 s on 16 vCPUs (AMD EPYC).", "rev-vdW-DF2 single point on a slab in our DFT code, with a search for lower electronic states, 3 runs (56 to 67 atoms): 19 to 436 s each on 16 vCPUs (AMD EPYC).", "r²SCAN+rVV10 single point on a slab in our DFT code, with a search for lower electronic states, 2 runs (56 to 67 atoms): 134 to 299 s each on 16 vCPUs (AMD EPYC, Intel Xeon).", "optB88-vdW single point on a slab in our DFT code, with a search for lower electronic states, 2 runs (56 to 67 atoms): 45 to 114 s each on 16 vCPUs (AMD EPYC).", "RPBE single point on a slab in our DFT code, with a search for lower electronic states, 2 runs (56 to 67 atoms): 65 to 122 s each on 16 vCPUs (Intel Xeon).", "searches for saddles and their ends with a learned potential, and not DFT (67 atoms): 14 s on one shared H100.", "rev-vdW-DF2 force constants of an adsorbate by finite differences in our DFT code, 2 runs (67 atoms): 301 to 677 s each on 16 vCPUs (AMD EPYC, Intel Xeon)."]}